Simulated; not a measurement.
{"formula": "Zr2Co2Ag", "space_group": "P4/mbm", "property": "altermagnetism and spin splitting", "method": {"name": "r²SCAN", "program": "The DFT code and BoltzTraP2 26.3.1", "known_error": "Its classing of a given order agreed with a second analysis for all 137 antiferromagnets in our tests, and r²SCAN overstated the largest splitting by 40% in the one metal that we set against photoemission (Yang et al., arXiv:2405.12575)."}, "notes": ["These values belong to the calculated collinear order, which may well not be the real one, and another order would have others.", "The remaining notes are on the crystal's structure and ground state.", "r²SCAN puts the magnetic metals Cr, Fe and Co too low in energy beside many of their compounds, so one that has been made can seem unstable, most of all where that element is among its competing phases.", "r²SCAN can give a metal moments that are too large, or that the real one lacks, and can choose the wrong order."], "structure": {"cell": {"a": 7.129, "c": 3.283}, "sites": [["Zr", "4g", 0.1751, 0.6751, 0], ["Co", "4h", 0.3808, 0.8808, 0.5], ["Ag", "2b", 0, 0, 0.5]], "relaxed_in": "r²SCAN", "starting_structure": "a calculated one from the Alexandria database"}, "values": {"is_altermagnet": true, "largest_spin_moment_within_a_sphere_μB": 1.31, "wave_type": "d", "mean_splitting_in_the_top_1_eV_of_filled_states_eV": 0.064, "mean_splitting_in_the_bottom_1_eV_of_empty_states_eV": 0.067, "largest_splitting_in_those_filled_states_eV": 0.549, "largest_spin_polarisation_of_a_current_percent": 37, "is_clearly_below_other_sorts_of_order": null, "best_other_order_less_best_altermagnet_meV_per_magnetic_atom": 17}, "ground_state": {"method": "r²SCAN", "program": "dft", "energy_above_hull_meV_per_atom": 94, "magnetic_order": "antiferromagnetic"}, "notes_on_the_results": {"notes": ["In the calculated order, spins are parallel out to 3.28 Å, and opposed in all of the Co–Co pairs at 4.02 Å and in none at 4.07 Å. The real crystal's pattern can be another.", "It is an altermagnet, of d-wave type. No translation or inversion takes one spin's atoms to the other's, but a fourfold rotation does. So the two spins' bands are split, with a sign that changes across two surfaces through Γ. Of the orders that were searched, the best that isn't an altermagnet lies 17 meV per Co higher. An order that alternates from cell to cell is no altermagnet. For each of the 5 distinct ways to double the cell, the one that is most like this order was also run, with no atom moved from this order's own relaxed structure. The lowest of those, which alternates across the (100) planes, lies 17 meV per Co higher. The energy that is given for the best other order counts the lowest of the doubled cells too.", "The splittings leave out spin–orbit coupling, and are between each band and the same band of the other spin at its k-point. A mean splitting is over a mesh of 1,009 k-points that is skewed to keep off the planes where symmetry allows no splitting. The largest splitting found in the top 1 eV of the filled states is 0.55 eV, between −0.45 and +0.10 eV from the Fermi level, at a point near k = (0.29, 0.29, 0.31). Bands are paired in order of energy, which understates a splitting where they cross. By BoltzTraP2, at 300 K and with one relaxation time for both spins, a current is polarised by up to 37%, one way along [1 1 0] and the other way along [1 −1 0]. Here k is in the reciprocal axes of the conventional cell."]}, "run_times": {"this_property": ["r²SCAN single point with band energies (10 atoms, 500 k-points, bands at 504 k-points, spin-polarised): 49 s on 16 vCPUs (AMD EPYC).", "BoltzTraP2, band interpolation and Boltzmann transport for one spin (10 atoms, 8 bands, 224 irreducible k-points): 3 s on 16 vCPUs (AMD EPYC).", "r²SCAN single point, 6 runs (spin-polarised): from 12 s (10 atoms, 320 k-points) to 47 s (20 atoms, 160 k-points) on 16 vCPUs (AMD EPYC), summing to 3.3 min.", "Together these used 67 vCPU-minutes."]}}